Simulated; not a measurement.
{"series": "Bi on W's site in different crystals", "what_changes": "the host, in order of its band gap", "about": "These values are gathered from the members' own records, and the series may have further members that aren't given here. A pair of members is compared in the methods that have both. The methods disagree on it if two put it in opposite orders, each by more than any stated margin, and it's otherwise too close to tell if one is within that margin. Signs are counted likewise. A percentage is null where the mean size is within the margin. Agreement between methods doesn't show that they're right.", "quantities": [{"quantity": "the donor level, at which it stops being positive, in eV below the conduction-band bottom", "methods_and_checks": ["Each member is one guest atom in a supercell at one k-point, corrected for the cell's size, and usually by a larger cell in r²SCAN, which in narrow gaps has four. With VASP its structures were searched for in PBEsol and relaxed in r²SCAN, with rVV10 where that is named. The hybrids HSE06 and DD-RSH-CAM, in our DFT code, start mainly from those and from each other's, and r²SCAN's levels are set against HSE06's band edges, so the three aren't independent. Spin–orbit coupling is left out. Where an element has several sites, members may be on different ones. A value that isn't settled is left out, and the members' own records have further doubts. On 104 measured levels r²SCAN was 14% of the gap off on average, which passed our mark. It missed on 3d metals on a site and in Ge. On 105 measured levels HSE06 was 13% of the gap off on average, which passed our mark. It missed on 3d metals on a site, on interstitials and in Ge. On 98 measured levels DD-RSH-CAM was 16% of the gap off on average, which passed our mark. It missed on 3d metals on a site, on interstitials, in Ge, on single acceptors, on interstitial hydrogen and on 3d metals. The tests of the method as it's run here weren't blind: the calculation, and our rules for which values count, were refined after results on those cases had been seen, though nothing was fitted to them. In earlier blind tests against measurement, all three passed our mark on hydrogen and missed it on single donors, and r²SCAN passed it on 3d metals and missed it on single acceptors. A level in the gap is never negative, so the tally of signs says nothing here."], "members": [{"member": "WSe2 (P6_3/mmc)", "r²SCAN+rVV10": 1.4, "HSE06": 1.46, "DD-RSH-CAM": 1.41}, {"member": "WS2 (P6_3/mmc)", "note": "None was found in each method."}, {"member": "WO3 (P2_1/c)", "note": "It is (+3/−1) in r²SCAN. It is (+1/−1) in HSE06. It is (+3/0) in DD-RSH-CAM.", "r²SCAN": 2.13, "HSE06": 2.13, "DD-RSH-CAM": 2.33}], "agreement": {"margin": 0.05, "all methods": {"on_each_member's_sign": {"agree": 2, "disagree": 0}, "on_each_pair's_order": {"agree": 1, "disagree": 0}}, "DD-RSH-CAM against HSE06": {"on_each_member's_sign": {"agree": 2, "disagree": 0}, "on_each_pair's_order": {"agree": 1, "disagree": 0}, "mean_difference": 0.075, "mean_absolute_difference_as_percent_of_the_mean_size": 7.0, "mean_absolute_difference_in_changes_between_members_as_percent_of_their_mean_size": 37.3}}}, {"quantity": "the acceptor level, at which it turns negative, in eV above the valence-band top", "methods_and_checks": ["Each member is one guest atom in a supercell at one k-point, corrected for the cell's size, and usually by a larger cell in r²SCAN, which in narrow gaps has four. With VASP its structures were searched for in PBEsol and relaxed in r²SCAN, with rVV10 where that is named. The hybrids HSE06 and DD-RSH-CAM, in our DFT code, start mainly from those and from each other's, and r²SCAN's levels are set against HSE06's band edges, so the three aren't independent. Spin–orbit coupling is left out. Where an element has several sites, members may be on different ones. A value that isn't settled is left out, and the members' own records have further doubts. On 104 measured levels r²SCAN was 14% of the gap off on average, which passed our mark. It missed on 3d metals on a site and in Ge. On 105 measured levels HSE06 was 13% of the gap off on average, which passed our mark. It missed on 3d metals on a site, on interstitials and in Ge. On 98 measured levels DD-RSH-CAM was 16% of the gap off on average, which passed our mark. It missed on 3d metals on a site, on interstitials, in Ge, on single acceptors, on interstitial hydrogen and on 3d metals. The tests of the method as it's run here weren't blind: the calculation, and our rules for which values count, were refined after results on those cases had been seen, though nothing was fitted to them. In earlier blind tests against measurement, all three passed our mark on hydrogen and missed it on single donors, and r²SCAN passed it on 3d metals and missed it on single acceptors. A level in the gap is never negative, so the tally of signs says nothing here."], "members": [{"member": "WSe2 (P6_3/mmc)", "r²SCAN+rVV10": 0.51, "HSE06": 0.47, "DD-RSH-CAM": 0.51}, {"member": "WS2 (P6_3/mmc)", "r²SCAN+rVV10": 0.3, "HSE06": 0.18, "DD-RSH-CAM": 0.24}, {"member": "WO3 (P2_1/c)", "note": "It is (+3/−1) in r²SCAN. It is (+1/−1) in HSE06.", "r²SCAN": 0.97, "HSE06": 1.04, "DD-RSH-CAM": 1.69}], "agreement": {"margin": 0.05, "all methods": {"on_each_member's_sign": {"agree": 3, "disagree": 0}, "on_each_pair's_order": {"agree": 3, "disagree": 0}}, "DD-RSH-CAM against HSE06": {"on_each_member's_sign": {"agree": 3, "disagree": 0}, "on_each_pair's_order": {"agree": 3, "disagree": 0}, "mean_difference": 0.25, "mean_absolute_difference_as_percent_of_the_mean_size": 44.4, "mean_absolute_difference_in_changes_between_members_as_percent_of_their_mean_size": 70.9}, "r²SCAN+rVV10 against HSE06": {"on_each_member's_sign": {"agree": 2, "disagree": 0}, "on_each_pair's_order": {"agree": 1, "disagree": 0}, "mean_difference": 0.08, "mean_absolute_difference_as_percent_of_the_mean_size": 24.6, "mean_absolute_difference_in_changes_between_members_as_percent_of_their_mean_size": 27.6}}}, {"quantity": "formation energy from the elements at 0 K, with the Fermi level in mid-gap, in eV", "methods_and_checks": ["The guest comes from its element at 0 K, and any atom that it replaces returns to its own, so no compound limits their chemical potentials. The Fermi level is in the middle of HSE06's gap, and each method has its own lowest charge there. The elements have r²SCAN's structures and magnetic orders in each method, but for weak moments and moves worth under 0.05 eV, and any change that r²SCAN found in a larger supercell is added in each. Unless it's noted otherwise, the r²SCAN and rev-vdW-DF2 values are VASP's, shifted by our DFT code's difference from it on single points in r²SCAN. The HSE06 value comes from the same code and supercells as its levels, with no dispersion forces. The rev-vdW-DF2 value comes from single points in VASP on r²SCAN's structures and spins, at each charge within 0.5 eV of the lowest in r²SCAN. HSE06's and rev-vdW-DF2's formation energies haven't been checked against measurements."], "members": [{"member": "WSe2 (P6_3/mmc)", "note": "HSE06's value rests on elemental W, and a hybrid is poorly suited to a metal with partly filled d bands.", "r²SCAN+rVV10": 4.75, "HSE06": 5.0, "rev-vdW-DF2": 4.48}, {"member": "WS2 (P6_3/mmc)", "note": "HSE06's value rests on elemental W, and a hybrid is poorly suited to a metal with partly filled d bands.", "r²SCAN+rVV10": 5.95, "HSE06": 6.15, "rev-vdW-DF2": 5.64}, {"member": "WO3 (P2_1/c)", "note": "HSE06's value rests on elemental W, and a hybrid is poorly suited to a metal with partly filled d bands. The shift of VASP's values is 0.24 eV upwards.", "r²SCAN": 7.97, "HSE06": 7.95, "rev-vdW-DF2": 7.64}], "agreement": {"margin": 0.1, "all methods": {"on_each_member's_sign": {"agree": 3, "disagree": 0}, "on_each_pair's_order": {"agree": 3, "disagree": 0}}, "rev-vdW-DF2 against HSE06": {"on_each_member's_sign": {"agree": 3, "disagree": 0}, "on_each_pair's_order": {"agree": 3, "disagree": 0}, "mean_difference": -0.447, "mean_absolute_difference_as_percent_of_the_mean_size": 7.0, "mean_absolute_difference_in_changes_between_members_as_percent_of_their_mean_size": 7.1}, "r²SCAN+rVV10 against HSE06": {"on_each_member's_sign": {"agree": 2, "disagree": 0}, "on_each_pair's_order": {"agree": 1, "disagree": 0}, "mean_difference": -0.225, "mean_absolute_difference_as_percent_of_the_mean_size": 4.0, "mean_absolute_difference_in_changes_between_members_as_percent_of_their_mean_size": 4.3}}}]}